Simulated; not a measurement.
{"molecule": "Ti(SH)3", "what": "The cross section and rate for the ionisation of tris(sulfanyl)titanium by electrons, with its polarisability, in the gas", "formula": "H3S3Ti", "ligands": {"SH": "sulfanyl"}, "about": "Each species is calculated as one molecule in vacuum, in its lowest form found. Molecules are chosen to fill series, and some have never been made.", "series": ["The ions of M(SH)3, in the gas", "The ions of TiX3, in the gas", "The ions of Ti(SH)ₙ, in the gas"], "method": {"structure": "The lowest form found of the neutral, a doublet, from starts that the learned potential OrbMol-v2 proposed. It was relaxed in ωB97X-D3(BJ), in PySCF.", "cross_section": "The binary-encounter-Bethe (BEB) model of Kim and Rudd (Phys. Rev. A 50, 3954), a formula with no fitted constant, on the binding and kinetic energies of Hartree–Fock orbitals from PySCF 2.15.1. Those are in def2-TZVP. The level with the largest share (42%) of the orbital that ωB97X-D3(BJ)'s ion lacks is moved to ωB97M-V's vertical ionisation energy, as is any that lies above that, and the others keep Hartree–Fock's energies, which are often too deep. The rates depend strongly on those levels, so they're rougher than the peak. It's the total over all the ions that a collision gives, but leaves out excitation followed by autoionisation. Orbitals of like energies are listed together. Atoms beyond Ne have that basis uncontracted, and SBKJC core potentials, after Huo and Kim (Chem. Phys. Lett. 319, 576). Ionisation from those cores is left out.", "on_G₀W₀'s_levels": "The same sum, on ωB97X-D3(BJ)'s orbitals in that basis, with their binding energies from PySCF's G₀W₀ (density-fitted, by analytic continuation), and with no level moved. Each estimates a band of the photoelectron spectrum, without spin–orbit coupling, though beyond about 20 eV a real band often breaks up into satellites. Levels that DFT puts deeper than 40 eV only keep DFT's energies, and are marked so. A level's make-up is Löwdin's, in the free atoms' orbitals. Each spin has levels of its own, which only roughly stand for the ion's multiplets.", "dipole_and_polarisability": "ωB97M-V without its VV10 term, in PySCF, with all electrons in x2c-TZVPPall and diffuse functions. The polarisability is the electronic part alone, from the dipole in small static fields."}, "checks_against_measurements": ["On 1 measured peak cross section of a transition metal's compound, BEB on Hartree–Fock's levels is off by 0.30 Å² (2.0%), but that is too few to judge. BEB on G₀W₀'s levels is off by 9.7%.", "The rates, and the cross sections away from the peak, aren't checked.", "On 23 measured first photoelectron bands of transition metals' compounds (mostly closed shells), G₀W₀ is off by a mean of 0.25 eV (2.6%) and at most 0.7 eV, which passes the limit of 5% that was set beforehand. Their deeper levels aren't checked.", "On 16 measured polarisabilities (of hydrides, halides, three metallocenes and OsO4), ωB97M-V is off by a mean of 0.31 Å³ (3.6%), which passes the limit of 6% that was set beforehand, as do its trends. It had no case like this one, so this counts as unchecked."], "doubts": ["Some of these results are doubtful; see the notes after them."], "vertical_ionisation_energy_eV": {"ωB97M-V": 8.36, "PBE0-D3(BJ)": 8.16, "r²SCAN-D4": 7.85, "B2GP-PLYP-D3(BJ)": 7.75, "CCSD(T)": 7.95}, "Hartree–Fock_orbitals_[binding_eV,kinetic_eV,electrons]": [[10.7, 18.3, 5], [10.8, 18.1, 1], [11.7, 26.2, 4], [11.7, 35.0, 1, "moved to the ionisation energy"], [12.5, 19.8, 1], [14.2, 68.1, 1], [14.9, 18.9, 2], [14.9, 32.9, 1], [15.1, 18.5, 1], [15.1, 22.1, 2], [25.9, 13.1, 5], [26.3, 12.1, 1], [50.0, 66.3, 1], [51.4, 65.5, 2], [52.9, 66.0, 2], [53.9, 65.9, 1], [81.4, 37.3, 1], [83.3, 37.3, 1]], "BEB_cross_section_Å²": {"10 eV": 0.159, "12 eV": 1.01, "15 eV": 3.32, "20 eV": 7.2, "30 eV": 11.7, "50 eV": 14.8, "70 eV": 15.1, "100 eV": 14.2, "200 eV": 10.8, "500 eV": 6.16, "1000 eV": 3.69}, "its_peak": {"eV": 64, "Å²": 15.1}, "BEB_rate_coefficient_for_Maxwellian_electrons_m³_per_s": {"kT = 2 eV": {"value": 5.7e-16, "with_the_methods'_highest_and_lowest_ionisation_energies": [5.7e-16, 6.6e-16]}, "kT = 3 eV": {"value": 4.3e-15, "with_the_methods'_highest_and_lowest_ionisation_energies": [4.3e-15, 4.7e-15]}, "kT = 5 eV": {"value": 2.6e-14, "with_the_methods'_highest_and_lowest_ionisation_energies": [2.6e-14, 2.7e-14]}, "kT = 10 eV": {"value": 1.2e-13, "with_the_methods'_highest_and_lowest_ionisation_energies": [1.2e-13, 1.2e-13]}}, "on_G₀W₀'s_levels": {"G₀W₀_levels_[binding_eV,kinetic_eV,electrons,make-up]": [[8.7, 80.2, 1, "69% Ti 3d"], [10.2, 20.0, 6, "90% S 3p"], [10.9, 30.3, 4, "81% S 3p"], [11.7, 20.9, 1, "82% S 3p"], [11.7, 34.8, 1, "69% S 3p"], [14.1, 19.5, 4, "56% S 3p, 26% H 1s"], [14.3, 19.2, 2, "56% S 3p, 24% H 1s"], [22.1, 13.1, 6, "72% S 3s"], [44.5, 65.0, 3, "99% Ti 3p", "DFT's"], [45.6, 65.2, 3, "99% Ti 3p", "DFT's"], [70.3, 36.9, 2, "98% Ti 3s", "DFT's"]], "BEB_cross_section_Å²": {"10 eV": 0.0603, "12 eV": 1.3, "15 eV": 3.95, "20 eV": 8.05, "30 eV": 13.1, "50 eV": 16.3, "70 eV": 16.6, "100 eV": 15.6, "200 eV": 11.8, "500 eV": 6.71, "1000 eV": 4.01}, "its_peak": {"eV": 62, "Å²": 16.6}, "BEB_rate_coefficient_for_Maxwellian_electrons_m³_per_s": {"kT = 2 eV": 6.5e-16, "kT = 3 eV": 5e-15, "kT = 5 eV": 2.9e-14, "kT = 10 eV": 1.4e-13}, "agreement": "Its first level, at 8.73 eV, is 4% above ωB97M-V's vertical ionisation energy. Its peak is 10% above that on Hartree–Fock's levels, and its rate at kT = 3 eV is 15% above theirs."}, "in_ωB97M-V": {"dipole_moment_D": 1.09, "mean_polarisability_Å³": 15.7}, "atoms_in_ωB97X-D3(BJ)_Å": "Ti 0.000 0.000 0.000; S 2.258 -0.286 -0.188; H 2.323 0.982 -0.639; S -1.014 1.831 -0.934; H -2.212 1.253 -0.740; S -1.267 -1.706 0.823; H -1.019 -1.129 2.020", "notes_on_the_results": {"doubts": ["ωB97M-V is 0.41 eV from CCSD(T) for the vertical ionisation energy, so the main value is unsure.", "CCSD(T) is unsure, since its triples move it by 0.78 eV for the vertical ionisation energy."]}, "run_times": ["ωB97X-D3(BJ) relaxations of a neutral species, with its vibrations, and its single points in four functionals and with spin–orbit coupling, and its ions at that structure, its Hartree–Fock orbitals and its dipole in small fields, in PySCF (7 atoms): 1,090 s on 4 vCPUs (AMD EPYC).", "ωB97X-D3(BJ) single points of a neutral and its cation, with the neutral's Hartree–Fock orbitals and G0W0 levels, in PySCF (7 atoms): 137 s on 4 vCPUs (Intel Xeon)."]}